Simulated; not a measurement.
{"material": "amorphous SiO₂/largely crystalline HfO₂ with an oxide layer of 75% Sn and 25% Ce", "family": "dipole layers between amorphous silica and largely crystalline hafnia", "design": {"dopant": "Sn", "codopant": "Ce", "share": 25}, "added_cations_1e14_per_cm2": {"Ce": 1.81, "Sn": 5.44}, "method": "Learned potentials made this structure. NEP89 quenched the two films, and PET-MAD relaxed them, and then, with every mass set to 25 u, melted the middle of the stack at 5000 K, held it at 3200 K for 4.5 ps, cooled it to 1400 K in 9 ps and then to 100 K, and relaxed it. r²SCAN at 500 eV (PAW, Γ point, dipole correction) then relaxed it for up to 12 steps, towards 0.12 eV/Å. Atoms tagged 0 stayed where the potentials put them, and those tagged 2 moved as one body. The undoped stacks' and crystalline oxides' values were calculated beforehand in the DFT code, with the same PAW files. A threshold shift is the vacuum step of a blank, which is the same stack with a layer of HfO₂, less this stack's.", "check_against_measurements": "This method missed its check: for six elements, differences between mean shifts were 0.32 V off, where 0.25 was allowed and predicting no change gives 0.44. That supports a large change's direction, and not its size. The other quantities are unchecked. No measured shift was compared for Ce. No measured shift was compared for Sn.", "limits": "There is no silicon channel, gate metal or fixed charge, and the layer was put at the interface by hand. The potentials have no explicit long-range electrostatics. PET-MAD's energies favour large dipoles more than r²SCAN's do, so it probably exaggerates differences between layers. The slab's free faces can set its gap. The melt's height is fixed by an assumed volume for each oxide, which the added thickness mostly repeats.", "note": "This is one small glass. Its step scatters from glass to glass by 0.6 to 1.2 V, depending on the layer, so only the mean of many is a prediction. A state's shares are as the DFT code divides it among the atoms, and another division would give other shares.", "zero_of_the_shifts": "The blank only adds HfO₂ to HfO₂, which should shift nothing, yet its vacuum step lies 0.26 ± 0.05 V from that of the stack with no layer, for an unknown cause. So the zero of these shifts is unsure by about that much, and those from the blank were mostly more negative than the measured ones. This layer's mean shift is negative from the blank and positive from the stack with no layer, so the calculation doesn't show which way it moves a threshold.", "threshold_shift_of_all_cells_V": {"mean": -0.17, "standard_error": 0.061, "cells": 120, "mean_from_the_stack_with_no_layer": 0.108}, "r2SCAN": {"vacuum_step_hafnia_less_silica_eV": 0.46, "slab_gap_eV": 1.666, "highest_filled_state_shares": {"O": 0.95, "Si": 0.0, "Hf": 0.05, "Ce": 0.0, "Sn": 0.0}, "lowest_empty_state_shares": {"O": 0.04, "Si": 0.0, "Hf": 0.0, "Ce": 0.95, "Sn": 0.0}, "threshold_shift_V": -2.078, "largest_force_left_eV_per_angstrom": 0.095, "dopants": {"Ce": {"effective_coordination_number": 5.2, "oxygen_bond_angstrom": 2.226, "share_of_its_oxygens_on_Si": 0.2, "share_of_its_oxygens_on_Hf": 0.4}, "Sn": {"effective_coordination_number": 5.23, "oxygen_bond_angstrom": 2.038, "share_of_its_oxygens_on_Si": 0.31, "share_of_its_oxygens_on_Hf": 0.54}}, "Si_O_Si_bridges": 40, "oxygens_on_one_Si": 15, "O_O_bonds": 0}, "structure_from_the_learned_potentials": {"cell_angstrom": [10.5, 10.5, 29.0], "elements": "O O O O Si O Si O O O O O Si O O Si Si Si O Si Si O O O Si O Si O O Si O O O Si O O O O O Si Si O O Si O O O O O Si Si O O O O O O Si Si O Si O O O Si Si O O Si O O Si O O Hf Hf O O O O O O O O O Hf Hf O Hf O Hf Hf Hf Hf O O Hf O Hf O O O O O O O O Hf Hf O Hf Hf Hf O O O Hf O O O O O O Hf O Hf O O O O O O Hf Hf O O O Hf O O O O Hf Hf Ce Sn Sn O O O Sn Sn O O O O Sn O O O Sn O Ce O O O O O", "tags": "101100001101111010111001000011101101111100010001011101000000111001010010112112121122211212111222212212111212222211222221211211111212212111122212111111111111111111111111", "positions_angstrom": [[4.397, 8.814, 12.882], [8.443, 6.073, 7.563], [9.212, 8.28, 11.988], [2.944, 0.208, 18.333], [9.724, 2.888, 8.044], [2.887, 0.908, 7.749], [4.263, 3.494, 6.717], [10.034, 6.24, 5.553], [1.93, 2.152, 9.909], [0.226, 0.816, 11.501], [4.219, 4.968, 6.05], [0.548, 8.695, 10.005], [3.241, 1.785, 9.06], [5.126, 4.989, 9.598], [5.255, 0.296, 14.389], [7.697, 0.242, 5.574], [0.386, 2.072, 10.521], [8.454, 5.959, 5.93], [7.537, 1.328, 15.34], [1.063, 0.252, 12.808], [8.093, 7.781, 13.089], [3.634, 6.554, 7.912], [2.22, 6.694, 5.747], [2.263, 3.509, 17.841], [1.938, 1.7, 6.662], [7.77, 4.581, 5.34], [6.352, 8.117, 5.834], [4.83, 7.526, 5.689], [7.64, 4.678, 9.659], [5.899, 0.826, 10.302], [8.24, 3.993, 13.384], [3.028, 2.708, 5.961], [8.892, 8.837, 8.707], [8.887, 5.478, 9.006], [8.655, 2.882, 6.857], [9.687, 1.939, 9.393], [7.022, 8.988, 13.324], [1.453, 9.197, 12.597], [0.214, 3.461, 11.353], [7.044, 4.986, 13.054], [7.491, 9.409, 8.217], [9.236, 10.458, 5.13], [0.541, 7.594, 7.648], [5.63, 9.826, 13.103], [6.641, 9.567, 5.102], [3.904, 3.24, 8.309], [10.012, 4.357, 8.679], [6.657, 10.165, 9.433], [6.643, 8.289, 7.416], [3.697, 5.344, 9.014], [6.319, 4.02, 10.293], [5.93, 0.37, 11.844], [7.672, 0.173, 7.208], [0.856, 6.658, 11.822], [0.144, 10.117, 7.415], [0.609, 8.67, 5.247], [5.844, 3.1, 6.546], [0.024, 8.908, 8.496], [0.727, 7.261, 6.048], [7.322, 1.73, 5.022], [10.297, 7.594, 11.013], [0.047, 0.424, 14.091], [2.227, 5.172, 9.502], [1.306, 0.767, 5.49], [0.179, 10.134, 5.785], [4.146, 5.437, 19.132], [0.671, 2.4, 7.463], [9.517, 6.531, 10.021], [3.73, 6.478, 6.314], [7.495, 7.1, 5.288], [4.331, 0.969, 9.863], [7.357, 3.101, 5.928], [3.124, 6.527, 14.275], [10.47, 1.898, 20.312], [7.537, 7.152, 23.55], [1.316, 3.697, 19.857], [2.444, 8.957, 20.204], [8.685, 1.903, 23.978], [5.521, 9.654, 17.682], [9.011, 3.654, 22.165], [7.715, 1.836, 20.207], [10.383, 3.626, 18.499], [3.434, 5.399, 23.975], [1.037, 3.65, 21.972], [0.998, 8.902, 23.93], [1.475, 0.245, 19.924], [10.02, 7.167, 15.956], [8.686, 8.901, 23.978], [6.491, 3.443, 19.782], [6.285, 3.655, 21.965], [6.448, 0.215, 19.754], [3.816, 8.851, 18.584], [1.251, 7.3, 19.715], [7.537, 3.652, 23.551], [3.44, 8.906, 23.974], [6.244, 8.904, 23.919], [4.876, 8.905, 22.445], [7.932, 3.581, 18.307], [10.128, 8.903, 22.456], [3.439, 1.903, 23.974], [0.265, 3.505, 14.572], [3.756, 3.652, 22.157], [1.765, 1.648, 16.018], [2.509, 2.065, 19.949], [10.363, 8.833, 20.282], [3.761, 7.153, 22.165], [9.782, 1.947, 16.629], [4.876, 1.904, 22.444], [7.54, 0.151, 23.551], [0.995, 1.904, 23.933], [10.128, 1.904, 22.457], [2.29, 3.651, 23.555], [9.13, 1.866, 18.657], [10.011, 5.222, 16.608], [9.009, 7.156, 22.16], [6.24, 5.403, 23.922], [2.29, 7.152, 23.555], [6.287, 7.151, 21.963], [1.039, 7.155, 21.971], [7.562, 5.346, 20.046], [3.76, 0.155, 22.158], [5.126, 5.415, 20.43], [7.859, 7.111, 18.25], [2.294, 0.152, 23.556], [5.099, 1.866, 20.384], [6.518, 7.142, 19.814], [7.989, 0.168, 18.274], [3.32, 4.67, 11.921], [2.282, 7.771, 18.018], [0.992, 5.407, 23.923], [10.298, 7.143, 18.289], [8.682, 5.405, 23.974], [4.873, 5.402, 22.447], [4.062, 4.94, 13.732], [6.244, 1.905, 23.918], [5.093, 8.939, 20.233], [10.466, 5.446, 20.257], [9.084, 5.351, 18.645], [0.102, 0.108, 18.444], [9.012, 0.152, 22.165], [1.038, 0.152, 21.975], [6.287, 0.152, 21.965], [9.048, 8.886, 18.662], [10.124, 5.406, 22.45], [0.789, 10.273, 16.243], [6.094, 0.626, 16.442], [3.341, 1.397, 14.693], [7.573, 8.901, 20.07], [3.38, 3.388, 14.56], [8.768, 7.289, 14.461], [1.514, 4.894, 11.348], [0.741, 3.441, 16.501], [5.965, 5.146, 14.229], [6.128, 4.271, 11.859], [5.91, 1.686, 18.25], [4.406, 1.718, 16.354], [2.696, 8.392, 13.93], [4.721, 4.024, 18.518], [4.772, 6.826, 18.511], [9.467, 8.985, 16.626], [3.811, 2.129, 18.263], [2.585, 5.478, 19.636], [9.098, 2.3, 14.409], [6.378, 2.403, 10.028], [7.418, 6.447, 12.435], [2.82, 9.928, 15.228], [1.055, 8.055, 15.224], [2.406, 1.16, 12.951]]}, "structure_after_r2SCAN": {"cell_angstrom": [10.5, 10.5, 29.0], "elements": "O O O O Si O Si O O O O O Si O O Si Si Si O Si Si O O O Si O Si O O Si O O O Si O O O O O Si Si O O Si O O O O O Si Si O O O O O O Si Si O Si O O O Si Si O O Si O O Si O O Hf Hf O O O O O O O O O Hf Hf O Hf O Hf Hf Hf Hf O O Hf O Hf O O O O O O O O Hf Hf O Hf Hf Hf O O O Hf O O O O O O Hf O Hf O O O O O O Hf Hf O O O Hf O O O O Hf Hf Ce Sn Sn O O O Sn Sn O O O O Sn O O O Sn O Ce O O O O O", "tags": "101100001101111010111001000011101101111100010001011101000000111001010010112112121122211212111222212212111212222211222221211211111212212111122212111111111111111111111111", "positions_angstrom": [[4.719, 8.961, 12.926], [8.443, 6.073, 7.563], [9.44, 8.451, 11.926], [3.596, 0.61, 18.299], [9.724, 2.888, 8.044], [2.887, 0.908, 7.749], [4.263, 3.494, 6.717], [10.034, 6.24, 5.553], [1.991, 2.249, 9.86], [0.484, 0.839, 11.452], [4.219, 4.968, 6.05], [0.653, 8.719, 9.955], [3.284, 1.808, 9.04], [5.148, 5.05, 9.566], [5.647, 0.525, 14.351], [7.697, 0.242, 5.574], [0.477, 2.12, 10.502], [8.454, 5.959, 5.93], [8.003, 1.649, 15.188], [1.412, 0.403, 12.751], [8.363, 7.982, 13.065], [3.634, 6.554, 7.912], [2.22, 6.694, 5.747], [2.847, 3.872, 17.682], [1.938, 1.7, 6.662], [7.77, 4.581, 5.34], [6.352, 8.117, 5.834], [4.83, 7.526, 5.689], [7.676, 4.78, 9.708], [5.963, 0.924, 10.279], [8.529, 4.215, 13.185], [3.028, 2.708, 5.961], [8.894, 8.842, 8.713], [8.935, 5.518, 9.015], [8.655, 2.882, 6.857], [9.731, 1.964, 9.418], [7.331, 9.207, 13.296], [1.792, 9.343, 12.594], [0.3, 3.48, 11.387], [7.318, 5.219, 13.022], [7.491, 9.409, 8.217], [9.236, 10.458, 5.13], [0.541, 7.594, 7.648], [5.926, 10.001, 13.101], [6.641, 9.567, 5.102], [3.904, 3.24, 8.309], [10.012, 4.357, 8.679], [6.679, 10.227, 9.408], [6.643, 8.289, 7.416], [3.677, 5.4, 9.076], [6.341, 4.152, 10.333], [6.102, 0.511, 11.808], [7.672, 0.173, 7.208], [0.944, 6.691, 11.824], [0.144, 10.117, 7.415], [0.609, 8.67, 5.247], [5.844, 3.1, 6.546], [0.024, 8.908, 8.496], [0.727, 7.261, 6.048], [7.322, 1.73, 5.022], [10.43, 7.623, 10.977], [0.409, 0.7, 14.024], [2.217, 5.225, 9.588], [1.306, 0.767, 5.49], [0.179, 10.134, 5.785], [4.779, 5.842, 19.032], [0.671, 2.4, 7.463], [9.6, 6.583, 9.996], [3.73, 6.478, 6.314], [7.495, 7.1, 5.288], [4.394, 1.014, 9.838], [7.357, 3.101, 5.928], [3.393, 6.64, 14.098], [11.113, 2.301, 20.213], [8.21, 7.566, 23.465], [1.944, 4.098, 19.76], [3.077, 9.345, 20.12], [9.358, 2.316, 23.893], [6.147, 10.001, 17.567], [9.684, 4.067, 22.08], [8.329, 2.267, 20.126], [11.007, 4.025, 18.396], [4.108, 5.812, 23.89], [1.71, 4.063, 21.887], [1.671, 9.315, 23.846], [2.108, 0.638, 19.833], [10.341, 7.499, 15.934], [9.359, 9.314, 23.893], [7.101, 3.879, 19.717], [6.959, 4.068, 21.88], [7.069, 0.63, 19.682], [4.437, 9.242, 18.512], [1.879, 7.697, 19.618], [8.21, 4.066, 23.466], [4.114, 9.319, 23.889], [6.918, 9.317, 23.834], [5.55, 9.318, 22.36], [8.54, 3.998, 18.262], [10.802, 9.316, 22.371], [4.113, 2.316, 23.889], [0.801, 3.945, 14.404], [4.429, 4.066, 22.072], [2.2, 1.982, 15.881], [3.148, 2.489, 19.854], [11.022, 9.264, 20.185], [4.434, 7.567, 22.08], [10.26, 2.396, 16.513], [5.549, 2.318, 22.36], [8.213, 0.565, 23.466], [1.669, 2.318, 23.848], [10.801, 2.317, 22.372], [2.963, 4.065, 23.47], [9.724, 2.29, 18.609], [10.479, 5.561, 16.516], [9.682, 7.569, 22.075], [6.913, 5.817, 23.837], [2.963, 7.566, 23.471], [6.96, 7.565, 21.878], [1.712, 7.569, 21.886], [8.21, 5.776, 19.998], [4.433, 0.569, 22.073], [5.769, 5.796, 20.327], [8.476, 7.499, 18.154], [2.968, 0.566, 23.472], [5.747, 2.285, 20.283], [7.146, 7.551, 19.735], [8.62, 0.58, 18.244], [3.506, 4.762, 11.805], [2.924, 8.13, 17.947], [1.665, 5.82, 23.838], [10.905, 7.55, 18.185], [9.356, 5.819, 23.89], [5.547, 5.816, 22.362], [4.457, 5.12, 13.545], [6.917, 2.319, 23.833], [5.736, 9.359, 20.141], [11.121, 5.849, 20.166], [9.7, 5.745, 18.605], [0.725, 0.504, 18.327], [9.686, 0.566, 22.08], [1.712, 0.565, 21.891], [6.961, 0.565, 21.88], [9.652, 9.292, 18.623], [10.797, 5.819, 22.366], [1.164, 10.624, 16.137], [6.595, 0.994, 16.345], [3.767, 1.584, 14.611], [8.204, 9.294, 20.006], [3.879, 3.542, 14.357], [9.072, 7.523, 14.423], [1.626, 4.898, 11.523], [1.282, 3.827, 16.37], [6.313, 5.406, 14.248], [6.203, 4.547, 11.902], [6.505, 2.067, 18.113], [4.874, 2.015, 16.254], [3.02, 8.545, 13.941], [5.335, 4.43, 18.405], [5.411, 7.234, 18.438], [9.892, 9.377, 16.551], [4.418, 2.54, 18.171], [3.226, 5.859, 19.54], [9.588, 2.674, 14.322], [6.389, 2.534, 10.077], [7.661, 6.673, 12.383], [3.199, 10.151, 15.168], [1.419, 8.279, 15.209], [2.744, 1.328, 12.874]]}, "run_times": ["melt and quench of 2 cells with the learned potential PET-MAD, 64 runs (168 atoms): 2,030 to 7,468 s each on 4 vCPUs (AMD EPYC, Intel Xeon).", "r²SCAN relaxation, 128 runs (168 atoms): 374 to 7,427 s each on 16 vCPUs (AMD EPYC, Intel Xeon).", "HSE06 single point, 3 runs (168 atoms): 549 to 1,929 s each on 16 vCPUs (AMD EPYC, Intel Xeon)."]}